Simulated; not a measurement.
{"formula": "Fe2Ir6Zn", "space_group": "P4_2/mnm", "property": "plasma frequency and Fermi velocity", "method": {"name": "r²SCAN", "program": "The DFT code and BoltzTraP2 26.3.1", "known_error": "In our tests on 28 metals, its plasma frequencies missed the measured ones by 13% in the median and were mostly too high, most of all in the magnets Fe and FeSn, at 1.7 and 2.6 times the measured."}, "notes": ["BoltzTraP2 interpolated the bands from 1377 irreducible k-points. The sums over the Fermi surface are at 300 K, without spin–orbit coupling. The plasma frequency is Drude's, unscreened. All electrons are taken to have one mean free path λ, which isn't calculated. Correlations that make electrons heavier are left out.", "These are the figures of the magnetic order that is given, and can change much with that order.", "The remaining notes are on the crystal's structure and ground state.", "r²SCAN puts the magnetic metals Cr, Fe and Co too low in energy beside many of their compounds, so one that has been made can seem unstable, most of all where that element is among its competing phases.", "r²SCAN can give a metal moments that are too large, or that the real one lacks, and can choose the wrong order."], "caution": "The crystal's structure or ground state is in some doubt; see the notes after the results.", "structure": {"cell": {"a": 8.062, "c": 3.821}, "sites": [["Fe", "4f", 0.3282, 0.3282, 0], ["Ir", "4g", 0.3319, 0.6681, 0], ["Ir", "8i", 0.0033, 0.6651, 0], ["Zn", "2a", 0, 0, 0]], "relaxed_in": "r²SCAN", "starting_structure": "a calculated one from the Alexandria database"}, "values": {"plasma_frequency_eV": 3.0, "rms_fermi_velocity_1e5_m_per_s": 2.37, "resistivity_times_mean_free_path_1e-16_ohm_m2": 14.3, "lowest_plasma_frequency_eV": 2.75, "highest_plasma_frequency_eV": 3.45, "resistivity_times_mean_free_path_along_best_axis_1e-16_ohm_m2": 10.9, "resistivity_times_mean_free_path_along_worst_axis_1e-16_ohm_m2": 16.9, "spin_polarisation_of_current_percent": -9}, "ground_state": {"method": "r²SCAN", "program": "dft", "energy_above_hull_meV_per_atom": 95, "magnetic_order": "ferromagnetic", "kind_of_order_is_decided_in_this_method": false}, "notes_on_the_results": {"notes": ["The plasma frequency is 2.75 eV in the ab plane and 3.45 along c, with a root mean square of 3.00.", "The resistivity times λ is 16.9 × 10⁻¹⁶ Ω m² in the ab plane and 10.9 along c, with a harmonic mean of 14.3.", "The mean plasma frequency is 2.03 eV for the majority spin and 2.21 eV for the minority spin, which add in squares. In these sums the two spins have 0.47 and 0.38 states per eV and atom, with root-mean-square velocities of 2.15 and 2.63 × 10⁵ m/s. With one relaxation time, the current's spin polarisation is 9%, in favour of the minority spin.", "The remaining notes are on the crystal's structure and ground state.", "The magnetic order is undecided, since the lowest states are too close to rank with confidence."]}, "run_times": {"this_property": ["r²SCAN single point with band energies, 20 runs (18 atoms, 350 k-points, spin-polarised): from 46 s (bands at 42 k-points) to 3.2 min (bands at 160 k-points) on 16 vCPUs, summing to 31 min.", "BoltzTraP2, band interpolation and Boltzmann transport, 5 runs (18 atoms): from 6 s (29 bands, 96 irreducible k-points) to 22 s (29 bands, 1,377 irreducible k-points) on 4 vCPUs, summing to 51 s.", "Together these used 8.4 vCPU-hours."]}}